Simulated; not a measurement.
{"formula": "Tb", "space_group": "P6_3/mmc", "property": "the elastic constants, and the bulk, shear and Young's moduli", "method": {"name": "small strains, starting from the crystal as relaxed in rev-vdW-DF2", "program": "VASP 6.6.1", "run_in": "rev-vdW-DF2", "as_run": ["VASP strained the relaxed crystal, in rev-vdW-DF2."], "in_general": "The cell is strained slightly along each independent direction, its atoms are relaxed, and the elastic constants are read from the stresses, in the ground state's own method and magnetic order. The moduli are Hill's means for a dense polycrystal at 0 K. They say how a perfect crystal gives at first, and nothing of when it yields or breaks. Our DFT code, VASP or ABINIT gives the forces and stresses, and our own scripts fit the constants to them. Outside our DFT code they also relax the atoms, and they correct VASP's stress for its cutoff.", "caveats": ["Our PAW files hold the 4f electrons of Tb in the core, as those of a trivalent ion, so its 4f moments and levels are left out unless a method treats that shell by name."]}, "notes": ["VASP strained the relaxed crystal, in rev-vdW-DF2."], "values": {"bulk_modulus_in_GPa": 42, "shear_modulus_in_GPa": 24, "Young's_modulus_in_GPa": 61}, "structure": {"cell": {"a": 3.573, "c": 5.603}, "sites": [["Tb", "2c", "1/3", "2/3", 0.25]], "relaxed_in": "rev-vdW-DF2", "starting_structure": "a measured one from the Crystallography Open Database"}, "notes_on_the_results": {"notes": ["Elastic constants in GPa (atoms relaxed under strains of about 2%, x along a and y in the plane of a and b): C₁₁ = 73.4, C₁₂ = 23.1, C₁₃ = 25.0, C₃₃ = 85.8, C₄₄ = 21.7.", "A polycrystal, by Hill's mean: bulk modulus 41.9 GPa, shear modulus 24.2 GPa, Young's modulus 60.9 GPa, Poisson's ratio 0.26."]}, "run_times": {"this_calculation": ["The learned potential PET-OMat, finite-difference Hessian to precondition DFT's relaxation, 4 runs (2 atoms): 1 to 14 s each on 4 vCPUs (Intel Xeon), summing to 29 s.", "VASP, rev-vdW-DF2 relaxation in a fixed cell for the elastic constants, 4 runs (2 atoms, 7,935 k-points): from 85 s (1 step) to 5.2 min (3 steps) on 16 vCPUs (Intel Xeon), summing to 13 min.", "Together these used 3.5 vCPU-hours."]}}